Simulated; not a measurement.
{"formula": "RbTl2NpF8", "space_group": "I-4m2", "property": "Mössbauer parameters", "of": {"nucleus": "237Np"}, "method": {"name": "r²SCAN", "program": "dft", "known_error": "In our tests its isomer shifts missed 6 measured ones by 6 mm/s on average, of a range of 92."}, "notes": ["The parameters are for atoms at rest. They are calculated with harder PAW data than usual. Velocities are for the γ ray of 59.54 keV. They are calculated without the U, on the structure and in the magnetic order that r²SCAN+U gave. The coupling is eQVzz, for the ground level's tabulated quadrupole moment Q of +3886 mb (Stone, IAEA, INDC(NDS)-0833, 2021).", "The isomer shift is against NpAl₂, from the density at the nucleus by a straight line that is fitted to the measured shifts of 6 sites. So few sites, of which only one is in a metal, make the known error itself unsure. The one of Np(VI) was missed by 16 mm/s when it was left out of the fit. We haven't compared this nucleus's calculated couplings with measured ones.", "Spin–orbit coupling is left out, which can move the gradients at and beside Tl and Np. In our tests it moved some heavy elements' by next to nothing, and Bi's in Bi₂Se₃ by over half.", "The gradients are those of the magnetic state, whose order, uneven filling of the orbitals or slight distortion can give a site a gradient or an asymmetry that the structure's symmetry forbids.", "The remaining notes are on the crystal's structure and ground state.", "The ground state's moments on neptunium are the spins alone, without the orbital moments that spin–orbit coupling brings. The real moments on neptunium, and their order, may be quite different, or they may vanish.", "With spin–orbit coupling a gap in r²SCAN+U is usually too narrow, so it needn't be nearer the real one than the gap without.", "r²SCAN+U can choose the wrong magnetic order, or give one to a crystal that really has none."], "caution": "The crystal's structure or ground state is in some doubt; see the notes after the results.", "values": {"sites": {"Np": {"isomer_shift_mm_per_s": -33, "quadrupole_coupling_mm_per_s": null}}}, "structure": {"cell": {"a": 6.117, "c": 12.177}, "sites": [["Rb", "2a", 0, 0, 0], ["Tl", "2b", 0, 0, 0.5], ["Tl", "2c", 0, 0.5, 0.25], ["Np", "2d", 0, 0.5, 0.75], ["F", "16j", 0.2065, 0.2928, 0.6455]], "relaxed_in": "r²SCAN+U (U = 1 eV on Np)", "starting_structure": "a calculated one from the Alexandria database"}, "ground_state": {"method": "r²SCAN+U", "program": "dft", "energy_above_hull_meV_per_atom": 69, "magnetic_order": "ferromagnetic", "kind_of_order_is_decided_in_this_method": false}, "notes_on_the_results": {"notes": ["At Np the calculation gives a quadrupole coupling eQVzz of −37.43 mm/s, from Vzz = −19.1 at right angles to c and η = 0.09, with Vzz in 10²¹ V/m².", "No quadrupole coupling is given as a value, since the f shell may be partly filled, and this calculation can't be relied on for which of its orbitals are filled.", "No hyperfine field is given, since at Np it usually comes mostly from the 5f electrons' orbital moment, which needs spin–orbit coupling.", "The remaining notes are on the crystal's structure and ground state.", "The magnetic order is undecided, since the lowest states are too close to rank with confidence.", "The gap depends on the order: in r²SCAN+U and on the same k-points, another state, with opposed spins and no net moment, has a gap that is 0.17 eV wider.", "An order of the f orbitals strains the crystal by up to 0.2%, which is averaged out in the structure that is given.", "The electrons with a U may settle in several states, and this is the lowest that a search found in this cell."]}, "run_times": {"this_property": ["r²SCAN single point (12 atoms, 48 k-points, spin-polarised): 47 s on 4 vCPUs (Intel Xeon).", "r²SCAN single point (12 atoms, 200 k-points, spin-polarised): 38 s on 16 vCPUs (Intel Xeon).", "r²SCAN single point with electric field gradients (12 atoms, 200 k-points, spin-polarised, 800 eV cutoff): 85 s on 16 vCPUs (Intel Xeon).", "Together these used 36 vCPU-minutes."]}}